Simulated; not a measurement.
{"formula": "BiHfSnO6", "space_group": "P4_2nm", "property": "optical response and colour of a metal", "method": {"name": "r²SCAN", "program": "dft", "known_error": "In our tests on 21 metals, its reflectance near 633 nm missed the measured one by 4 percentage points in the median, but by 19 to 28 in copper, TiN and AuAl₂, and in an earlier test by 38 in VN."}, "notes": ["The spectrum is that of independent particles, without local fields or spin–orbit coupling. The free electrons' damping isn't calculated, but taken as 0.1 eV. The transitions between bands are smeared by 0.1 eV, and their lifetimes, which would smooth peaks and dips, are left out.", "A reflectance is a flat surface's at normal incidence, and the colour is that of its mirror reflection in daylight. They and ε are means over polarisations. The film is free-standing and has that mean ε, and the sunlight is AM1.5G. The sphere is far smaller than the wavelength, and a value for a range is a mean over photon energy. The dip is the lowest clear local minimum from 390 to 750 nm, and its place is only rough.", "The lowest plasmon is taken as the first energy at which ε₁ rises through zero with an ε₂ under 2, or under 5 if that zero is sharp. The strongest peak of energy loss can lie far higher."], "caution": "The crystal's structure or ground state is in some doubt; see the notes after the results.", "values": {"unscreened_plasma_energy_of_free_electrons_eV": 2.35, "least_unscreened_plasma_energy_over_polarisations_eV": 0.5, "polarisation_of_plasmon_and_onset": "across c", "lowest_plasmon_eV": 1.25, "interband_onset_eV": null, "width_of_clear_window_above_plasmon_eV": 0.54, "reflectance_percent": {"450 nm": 14, "550 nm": 19, "633 nm": 19, "650 nm": 18}, "permittivity_at_633_nm": {"ε1": 5.5, "ε2": 2.1}, "dip_in_reflectance": {"wavelength_nm": 420, "reflectance_percent": 10}, "interband_ε2": {"0.5 eV": 0.67, "0.75 eV": 0.01, "1 eV": 0.0, "1.25 eV": 0.0, "1.5 eV": 0.06, "2 eV": 2.2, "3 eV": 1.3, "5 eV": 2.6}, "colour_CIELAB": {"L*": 50, "a*": -3, "b*": 9, "C*": 10}, "sunlight_absorbed_by_an_opaque_piece_percent": 74, "daylight_through_a_10_nm_film_percent": 73, "width_of_hyperbolic_range_eV": 0.9, "absorption_of_a_small_sphere_in_water_um2_per_um3": {"400 to 700 nm": 10, "700 to 1350 nm": 12}, "mean_interband_ε2_from_800_to_2500_nm": 0.07}, "structure": {"cell": {"a": 4.894, "c": 10}, "sites": [["Bi", "2a", 0, 0, 0], ["Hf", "2a", 0, 0, 0.3308], ["Sn", "2a", 0, 0, 0.6694], ["O", "4c", 0.1806, 0.1806, 0.5029], ["O", "4c", 0.1987, 0.1987, 0.824], ["O", "4c", 0.2023, 0.2023, 0.1794]], "relaxed_in": "r²SCAN", "starting_structure": "a calculated one from the Alexandria database"}, "ground_state": {"method": "r²SCAN", "program": "dft", "energy_above_hull_meV_per_atom": 104, "magnetic_order": "none"}, "notes_on_the_results": {"notes": ["The free electrons' plasma energy is 2.35 eV (2.9 across c and 0.5 along c). The plasmon is given for light polarised across c, where the crystal conducts best. With the transitions between bands, the lowest plasmon lies at 1.25 eV, where that polarisation's ε₁ rises through zero and ε₂, with the free electrons' part, is 0.42. By axis, the lowest plasmons are: 1.25 eV across c and none under 8 eV (a zero at 0.16 eV is too damped) along c.", "Up to 8 eV, the mean ε₂ of the transitions between bands has local peaks of 3.0 at 2.6 eV, 2.2 at 4.0 eV, 2.8 at 5.1 eV and 6.7 at 7.4 eV. For light polarised across c, the ε₂ of the transitions between bands is already over 1 at 0.3 eV, the lowest energy that is looked at, so no onset is given. But it falls under 1 higher up. Counting only energies below 5 eV, it stays there longest from 3.24 eV, and that stretch ends at 4.75 eV. It stays under 1 from the plasmon up to 1.80 eV, which is a clear window of 0.54 eV.", "At 633 nm, depending on the polarisation, it reflects 17% across c and 22% along c, a contrast of 6 points by the unrounded values.", "Between 0.5 and 5 eV, a small sphere of it in water absorbs with its most prominent peak at 0.99 eV, where its cross-section for each volume is 85 μm² per μm³ and ε is −3.5 + 0.83i for the polarisation that absorbs most. The sphere's plasmon needs ε₁ near −3.5 and a small ε₂.", "From 0.3 eV, the lowest energy that is looked at, to 1.20 eV the crystal is hyperbolic: ε₁ is negative for one polarisation and positive for another, and in both larger in size than ε₂. The loss matters least at 0.75 eV, where ε is −10 + 1.9i across c and 5.3 + 0.09i along c. Its upper end is set by the negative ε₁, and just beyond it ε is −0.45 + 0.46i across c.", "The remaining notes are on the crystal's structure and ground state.", "By the formula's charges, its Bi has a partly filled s shell, so in the real crystal those ions may split into two valences and open a gap. In our tests BaBiO₃, SrBiO₃ and BiO₂ were metals with one Bi site, but had gaps in lower forms with two."]}, "run_times": {"this_property": ["r²SCAN single point with independent-particle optics (18 atoms, 294 k-points, 147-point k-mesh for the optics, 177 bands, k·p interpolation between the k-points): 2.0 min on 4 vCPUs (AMD EPYC)."]}}